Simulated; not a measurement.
{"formula": "Pt3Ga2Ge", "space_group": "P2_1/m", "property": "plasma frequency and Fermi velocity", "method": {"name": "r²SCAN", "program": "The DFT code and BoltzTraP2 26.3.1", "known_error": "In our tests on 28 metals, its plasma frequencies missed the measured ones by 13% in the median and were mostly too high, most of all in the magnets Fe and FeSn, at 1.7 and 2.6 times the measured."}, "notes": ["BoltzTraP2 interpolated the bands from 2113 irreducible k-points. The sums over the Fermi surface are at 300 K, without spin–orbit coupling. The plasma frequency is Drude's, unscreened. All electrons are taken to have one mean free path λ, which isn't calculated. Correlations that make electrons heavier are left out."], "caution": "The crystal's structure or ground state is in some doubt; see the notes after the results.", "values": {"plasma_frequency_eV": 4.54, "rms_fermi_velocity_1e5_m_per_s": 7.27, "resistivity_times_mean_free_path_1e-16_ohm_m2": 18.4, "lowest_plasma_frequency_eV": 2.93, "highest_plasma_frequency_eV": 6.17, "resistivity_times_mean_free_path_along_best_axis_1e-16_ohm_m2": 10.2, "resistivity_times_mean_free_path_along_worst_axis_1e-16_ohm_m2": 41.6}, "structure": {"cell": {"a": 6.151, "b": 3.869, "c": 8.226, "beta": 100.39}, "sites": [["Pt", "2e", 0.1124, 0.25, 0.1533], ["Pt", "2e", 0.2964, 0.25, 0.4986], ["Pt", "2e", 0.2709, 0.25, 0.8376], ["Ga", "2e", 0.5416, 0.25, 0.2875], ["Ga", "2e", 0.6911, 0.25, 0.9567], ["Ge", "2e", 0.9286, 0.25, 0.6296]], "relaxed_in": "r²SCAN", "starting_structure": "a calculated one from the Alexandria database"}, "ground_state": {"method": "r²SCAN", "program": "dft", "energy_above_hull_meV_per_atom": 77, "magnetic_order": "none"}, "notes_on_the_results": {"notes": ["The plasma frequency is 6.17 eV along b, 3.89 at 17° from the normal to the bc plane and 2.93 at 17° from c, with a root mean square of 4.54. On their own k-mesh, these sums have 0.24 states per eV and atom at the Fermi level.", "The resistivity times λ is 10.2 × 10⁻¹⁶ Ω m² along b, 24.3 at 17° from the normal to the bc plane and 41.6 at 17° from c, with a harmonic mean of 18.4.", "The remaining notes are on the crystal's structure and ground state.", "The crystal's relaxation moved far from the starting structure."]}, "run_times": {"this_property": ["r²SCAN single point with band energies, 8 runs (12 atoms, 240 k-points): from 13 s (bands at 116 k-points) to 43 s (bands at 1,057 k-points) on 16 vCPUs (Intel Xeon), summing to 4.7 min.", "BoltzTraP2, band interpolation and Boltzmann transport, 4 runs (12 atoms, 6 bands): from 5 s (293 irreducible k-points) to 22 s (2,113 irreducible k-points) on 4 vCPUs (AMD EPYC), summing to 42 s.", "Together these used 77 vCPU-minutes."]}}